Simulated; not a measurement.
{"formula": "Ra2FeTaO6", "space_group": "Fm-3m", "property": "magnetic ground state among collinear orders", "method": {"name": "r²SCAN+U (U = 2.5 eV on Fe)", "program": "dft", "known_error": "On oxides and halides with a U in our tests, it told rightly whether a magnet has a net moment or is an antiferromagnet in 158 of 184, missed measured ordered moments by 0.3 μB on average, and gave an order to 10 of 11 that really have none."}, "notes": ["The moments are spins alone, and a site's is that within a sphere whose radius is about 0.4 of its atom's shortest bond.", "The values with spin–orbit coupling rest on a further run, with no atom moved and the spins started along c. All the others leave it out.", "Nearly all the compounds of Ra from which the hull is built are copies of like elements' compounds, so a missing competing phase is likelier than usual.", "In our tests on oxides, the gap in r²SCAN with a U missed measured ones by 0.5 eV on average, and was about as often too wide as too narrow.", "With spin–orbit coupling a gap in r²SCAN+U is usually too narrow, so it needn't be nearer the real one than the gap without."], "caution": "Some of these results are doubtful; see the notes after them.", "structure": {"cell": {"a": 8.226}, "sites": [["Ra", "8c", 0.25, 0.25, 0.25], ["Fe", "4a", 0, 0, 0], ["Ta", "4b", 0.5, 0.5, 0.5], ["O", "24e", 0.2552, 0, 0]], "relaxed_in": "r²SCAN+U (U = 2.5 eV on Fe)", "starting_structure": "a guess, made by putting other elements into another crystal's structure, with its cell estimated from like compounds, by learned potentials and a fit to DFT's volumes"}, "values": {"magnetic_order": "antiferromagnetic", "kind_of_order_is_decided_in_this_method": true, "net_moment_μB_per_formula_unit": 0.0, "site_moments_μB": {"Fe": [4.06, -4.06], "O": [0.09, -0.09]}, "with_spin_orbit": {"sizes_of_spin_moments_μB": {"Fe": 4.06}}, "without_it_on_the_same_k_points": {"sizes_of_spin_moments_μB": {"Fe": 4.06}}, "list_of_orders": [{"order": "the ground state's order (spins opposed in half of the Fe–Fe pairs at 5.82 Å)", "energy_meV_per_magnetic_atom": -21}, {"order": "spins opposed in 2/3 of the Fe–Fe pairs at 5.82 Å", "energy_meV_per_magnetic_atom": -3.8}, {"order": "parallel spins", "energy_meV_per_magnetic_atom": 0}, {"order": "no moments", "energy_meV_per_magnetic_atom": 2991}]}, "ground_state": {"method": "r²SCAN+U", "program": "dft", "energy_above_hull_meV_per_atom": 0}, "notes_on_the_results": {"notes": ["By their coarse meshes of k-points, the list's energies can be several meV off.", "Spins are opposed in half of the Fe–Fe pairs at 5.82 Å and in all at 8.23 Å. The spins form alternating (111) layers, 4.7 Å apart.", "This is the lowest state found from four collinear starts. The list's distances and energies, per Fe, are from rougher runs with fewer k-points, on the structure relaxed from parallel spins. With the full k-points, and relaxed only where that promised a gain, this state lies 21 meV per Fe below parallel spins. Relaxing this order promised next to no gain, so its structure is the one to which the parallel start relaxed. In the list, the state at +2991 is a metal."]}}